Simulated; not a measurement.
{"formula": "SrFeHf2N4", "space_group": "Cmcm", "property": "band gap", "method": {"name": "HSE06, without phonons or spin–orbit coupling", "program": "dft", "known_error": "In our tests on 44 magnetic insulators of 3d metals, HSE06 missed the measured gap, mostly an edge of absorption, by 0.7 eV on average, and was usually too wide."}, "notes": ["Whether the gap is direct is judged in the zone of the magnetic cell, which is twice as large as the crystal's primitive cell and folds its bands.", "HSE06 can open a false gap in a magnetic chalcogenide, pnictide or intermetallic compound of V, Cr, Fe, Co or Ni that is really a metal, or make a real gap far too wide: in one of our tests three times the measured one.", "The remaining notes are on the crystal's structure and ground state.", "r²SCAN can give a metal moments that are too large, or that the real one lacks, and can choose the wrong order."], "caution": "Some of these results are doubtful; see the notes after them.", "values": {"band_gap_eV": 0.5, "gap_type": "direct", "least_direct_gap_eV": 0.5}, "structure": {"cell": {"a": 3.272, "b": 11.15, "c": 11.225}, "sites": [["Sr", "4c", 0, 0.1, 0.25], ["Fe", "4c", 0, 0.831, 0.25], ["Hf", "8f", 0, 0.367, 0.0491], ["N", "4a", 0, 0, 0], ["N", "4c", 0, 0.4236, 0.25], ["N", "8f", 0, 0.2611, 0.6067]], "relaxed_in": "r²SCAN", "starting_structure": "a calculated one from the Alexandria database"}, "ground_state": {"method": "r²SCAN", "program": "dft", "energy_above_hull_meV_per_atom": 19, "band_gap_eV": 0.0, "band_gap_with_spin_orbit_eV": 0.0, "magnetic_order": "antiferromagnetic"}, "notes_on_the_results": {"notes": ["HSE06's state is the lower of two that were found with the d or f orbitals filled differently, by 6 meV per atom.", "The remaining notes are on the crystal's structure and ground state.", "In its magnetic order, a distortion strains the crystal by up to 0.4% and shifts atoms by up to 0.05 Å, which is averaged out in the structure that is given.", "Without a U, r²SCAN may turn an insulating nitride with moments into a metal: in our tests HSE06 opened a gap of over 0.3 eV in 12 of 40 such metals."]}, "run_times": {"this_property": ["HSE06 single point with band energies, 3 runs (32 atoms, 40 k-points, spin-polarised): from 2.5 min (bands at 6 k-points) to 7.7 min (bands at 8 k-points) on 32 vCPUs, summing to 17 min.", "PBEsol+U single point, 2 runs (32 atoms, 8 k-points, spin-polarised): 24 to 33 s each on 4 vCPUs (AMD EPYC).", "PBEsol+U search for the lowest filling of the orbitals (32 atoms, 8 k-points, spin-polarised, light settings): 2.1 min on 16 vCPUs (AMD EPYC).", "Together these used 9.8 vCPU-hours."]}}